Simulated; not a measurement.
{"formula": "GdRh2Si2", "space_group": "I4/mmm", "property": "sound speeds, the Debye temperature, and rough estimates of the thermal conductivity", "method": {"name": "Christoffel's equation for sound, starting from the crystal as relaxed in RPBE", "program": "dft", "run_in": "RPBE", "by_quantity": ["Debye temperature, longitudinal speed of sound, transverse speed of sound: RPBE, from the elastic constants"], "in_general": "The elastic constants, from strained cells in the ground state's own method, give the speeds and the Debye temperature. Cahill's model gives the conductivity of a glass, and Slack's formula a rough one for the crystal, with no scattering calculated and the anharmonicity guessed from Poisson's ratio. In our test on 51 measured crystals, with r²SCAN's elastic constants, Slack's was typically off by a factor of 2.6, either way. The ground state's own program gives the stresses. Our own scripts fit the elastic constants to them, and apply the published formulas."}, "structure": {"cell": {"a": 4.098, "c": 10.124}, "sites": [["Gd", "2a", 0, 0, 0], ["Rh", "4d", 0, 0.5, 0.25], ["Si", "4e", 0, 0, 0.377]], "relaxed_in": "RPBE", "starting_structure": "a calculated one from the Materials Project"}, "values": {"longitudinal_sound_speed_of_a_polycrystal_in_km/s": 5.58, "shear_sound_speed_of_a_polycrystal_in_km/s": 3.23, "Debye_mean_of_the_sound_speeds_in_km/s": 3.57, "highest_sound_speed_in_any_direction_in_km/s": 5.9, "lowest_sound_speed_in_any_direction_in_km/s": 2.87, "acoustic_impedance_of_a_polycrystal_in_MRayl": 45.7, "Debye_temperature_from_the_elastic_constants_in_K": 414, "least_lattice_thermal_conductivity_at_300_K_by_Cahill's_model_in_W/(m_K)": 0.9, "lattice_thermal_conductivity_at_300_K_by_Slack's_formula_in_W/(m_K)": null}, "notes_on_the_results": {"notes": ["Sound, from the elastic constants by the DFT code's RPBE: in a polycrystal 5.58 km/s lengthwise and 3.23 in shear, from a bulk modulus of 141 GPa, a shear modulus of 85.5 GPa and a density of 8.19 g/cm³. Its acoustic impedance is 45.7 MRayl.", "The three waves' speeds in km/s are 5.39, 3.75 and 3.28 along a; 5.33, 3.28 and 3.28 along c. Over all directions they range from 2.87 to 5.90.", "Debye temperature: 414 K, from a mean speed of 3.57 km/s, which is over the single crystal's directions and weights the slowest waves most.", "Cahill's model gives 0.90 W/(m K) at 300 K for the conductivity that its lattice would have as a glass, which is roughly the least that it could have.", "In RPBE it is a metal, whose electrons carry and scatter heat, so Slack's estimate is left out."]}, "run_times": {"this_calculation": ["RPBE relaxation in a fixed cell for the elastic constants, 5 runs (10 atoms, 2,023 k-points, spin-polarised): from 50 s (3 steps) to 6.2 min (4 steps) on 16 vCPUs, summing to 13 min."]}}